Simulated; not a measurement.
{"material": "amorphous SiO₂/largely crystalline HfO₂ with an oxide layer of 50% Ba and 50% La", "family": "dipole layers between amorphous silica and largely crystalline hafnia", "design": {"dopant": "Ba", "codopant": "La", "share": 50}, "added_cations_1e14_per_cm2": {"Ba": 3.63, "La": 3.63}, "method": "Learned potentials made this structure. NEP89 quenched the two films, and PET-MAD relaxed them, and then, with every mass set to 25 u, melted the middle of the stack at 5000 K, held it at 3200 K for 4.5 ps, cooled it to 1400 K in 9 ps and then to 100 K, and relaxed it. r²SCAN at 500 eV (PAW, Γ point, dipole correction) then relaxed it for up to 12 steps, towards 0.12 eV/Å. Atoms tagged 0 stayed where the potentials put them, and those tagged 2 moved as one body. The undoped stacks' and crystalline oxides' values were calculated beforehand in the DFT code, with the same PAW files. A threshold shift is the vacuum step of a blank, which is the same stack with a layer of HfO₂, less this stack's.", "check_against_measurements": "This method missed its check: for six elements, differences between mean shifts were 0.32 V off, where 0.25 was allowed and predicting no change gives 0.44. That supports a large change's direction, and not its size. The other quantities are unchecked. No measured shift was compared for Ba.", "limits": "There is no silicon channel, gate metal or fixed charge, and the layer was put at the interface by hand. The potentials have no explicit long-range electrostatics. PET-MAD's energies favour large dipoles more than r²SCAN's do, so it probably exaggerates differences between layers. The slab's free faces can set its gap. The melt's height is fixed by an assumed volume for each oxide, which the added thickness mostly repeats.", "note": "This is one small glass. Its step scatters from glass to glass by 0.6 to 1.2 V, depending on the layer, so only the mean of many is a prediction. A state's shares are as the DFT code divides it among the atoms, and another division would give other shares.", "zero_of_the_shifts": "The blank only adds HfO₂ to HfO₂, which should shift nothing, yet its vacuum step lies 0.26 ± 0.05 V from that of the stack with no layer, for an unknown cause. So the zero of these shifts is unsure by about that much, and those from the blank were mostly more negative than the measured ones.", "threshold_shift_of_all_cells_V": {"mean": -1.017, "standard_error": 0.071, "cells": 128, "mean_from_the_stack_with_no_layer": -0.752}, "r2SCAN": {"vacuum_step_hafnia_less_silica_eV": -0.965, "slab_gap_eV": 4.516, "highest_filled_state_shares": {"Si": 0.02, "O": 0.95, "Hf": 0.01, "La": 0.01, "Ba": 0.01}, "lowest_empty_state_shares": {"Si": 0.0, "O": 0.4, "Hf": 0.6, "La": 0.0, "Ba": 0.0}, "threshold_shift_V": -0.454, "largest_force_left_eV_per_angstrom": 0.069, "dopants": {"Ba": {"effective_coordination_number": 6.59, "oxygen_bond_angstrom": 2.798, "share_of_its_oxygens_on_Si": 0.72, "share_of_its_oxygens_on_Hf": 0.48}, "La": {"effective_coordination_number": 5.38, "oxygen_bond_angstrom": 2.404, "share_of_its_oxygens_on_Si": 0.7, "share_of_its_oxygens_on_Hf": 0.4}}, "Si_O_Si_bridges": 38, "oxygens_on_one_Si": 20, "O_O_bonds": 0}, "structure_from_the_learned_potentials": {"cell_angstrom": [10.5, 10.5, 30.0], "elements": "Si O O Si Si Si Si O O Si Si O Si O O O O O O Si O O Si O O O O Si O Si O Si O O O O O O Si O O O Si O Si O Si Si O Si O Si Si O O Si O O O O O O O Si O Si O O O O O O O O O Hf Hf Hf O O O Hf O Hf O Hf O Hf Hf Hf O O O Hf O O Hf Hf O O Hf Hf O O O Hf O O Hf O O Hf O O O O O Hf Hf O O Hf O O Hf O O Hf Hf O O O O O O O O O O O Hf O O O O O O La O La Ba O O Ba O La O Ba La O O Ba", "tags": "000110000011010101110110011001011111011101001111100011011110010010101010121212222212222122112112112121211122111211212122112212222111211211211122111111111111111111", "positions_angstrom": [[0.76, 0.581, 6.169], [4.452, 4.374, 8.334], [8.65, 3.185, 7.058], [3.683, 2.602, 16.969], [8.836, 5.682, 10.088], [4.683, 7.5, 6.868], [5.706, 1.906, 6.261], [0.191, 9.733, 6.875], [2.17, 0.05, 5.516], [8.631, 1.666, 6.468], [1.454, 8.296, 15.142], [3.817, 7.546, 10.91], [9.533, 9.768, 8.018], [1.307, 2.237, 12.845], [4.379, 6.017, 6.255], [8.496, 0.812, 13.63], [1.183, 1.844, 7.094], [9.464, 2.492, 11.765], [8.237, 5.05, 11.443], [6.789, 4.33, 11.825], [5.341, 3.475, 5.996], [7.2, 0.954, 11.32], [10.373, 5.466, 14.909], [3.704, 10.429, 7.771], [3.813, 7.754, 8.224], [5.49, 10.151, 9.805], [9.942, 6.884, 10.174], [9.352, 4.511, 7.661], [2.787, 3.875, 6.358], [0.254, 3.344, 12.297], [4.206, 8.718, 5.878], [1.018, 5.009, 19.844], [10.066, 9.684, 9.537], [5.886, 5.323, 12.657], [0.75, 4.632, 15.971], [7.016, 8.871, 11.787], [7.197, 1.58, 5.718], [7.2, 3.067, 12.826], [2.105, 4.472, 10.069], [1.396, 8.261, 16.82], [8.646, 0.603, 7.711], [0.924, 4.294, 11.166], [1.56, 3.396, 7.305], [2.054, 3.38, 8.85], [2.953, 7.384, 9.582], [10.15, 1.371, 16.484], [0.132, 8.363, 10.343], [4.622, 3.503, 9.76], [1.675, 8.407, 9.782], [7.62, 7.162, 8.017], [9.89, 1.242, 5.475], [4.726, 0.668, 8.801], [6.14, 10.19, 11.365], [3.033, 8.124, 14.727], [8.622, 8.436, 8.014], [8.126, 1.761, 12.385], [7.485, 6.514, 9.516], [4.168, 1.898, 9.764], [3.535, 4.173, 10.776], [9.582, 4.357, 9.257], [0.354, 4.46, 7.026], [0.068, 8.769, 11.885], [4.675, 0.869, 5.541], [4.265, 4.461, 6.71], [4.907, 10.191, 12.435], [3.661, 10.243, 6.146], [2.176, 5.949, 9.423], [8.454, 5.859, 7.432], [10.373, 4.328, 13.606], [5.608, 1.663, 7.878], [6.08, 3.746, 10.451], [6.298, 7.531, 7.13], [7.246, 0.859, 16.602], [6.635, 1.545, 24.522], [7.64, 8.611, 20.684], [5.196, 1.544, 22.997], [8.906, 10.393, 16.961], [10.452, 5.039, 22.992], [6.309, 10.293, 22.71], [9.079, 5.038, 24.461], [3.783, 6.799, 22.517], [10.447, 1.543, 22.994], [10.171, 1.523, 20.74], [5.194, 8.545, 23.002], [3.781, 10.297, 22.514], [7.782, 10.292, 24.095], [9.041, 3.284, 22.509], [6.192, 8.6, 19.145], [7.785, 6.791, 24.095], [7.785, 3.288, 24.093], [3.362, 3.509, 15.673], [7.788, 4.924, 20.288], [3.823, 8.549, 24.474], [3.463, 6.754, 20.406], [10.33, 5.385, 20.897], [9.035, 6.794, 22.51], [3.748, 10.334, 20.423], [8.916, 10.258, 20.412], [1.383, 8.544, 24.522], [2.399, 4.682, 20.651], [2.532, 6.794, 24.099], [7.388, 7.102, 16.245], [6.318, 3.292, 22.701], [0.227, 3.81, 19.098], [5.04, 10.357, 18.857], [3.904, 3.164, 20.336], [1.068, 3.291, 22.702], [6.64, 5.04, 24.522], [8.799, 3.121, 20.24], [0.601, 6.917, 14.602], [4.644, 6.712, 18.825], [2.534, 3.291, 24.096], [3.169, 3.402, 18.322], [1.732, 6.331, 19.102], [1.061, 6.793, 22.709], [4.874, 8.461, 20.826], [1.059, 10.294, 22.708], [8.756, 6.867, 20.361], [2.53, 10.295, 24.098], [9.075, 8.544, 24.465], [8.831, 5.737, 15.338], [6.557, 1.497, 18.546], [3.825, 1.544, 24.471], [3.79, 3.29, 22.513], [6.164, 5.223, 18.995], [6.31, 6.794, 22.711], [1.388, 5.041, 24.522], [10.446, 8.544, 22.994], [5.201, 5.041, 22.998], [8.801, 8.678, 16.004], [5.638, 3.262, 19.228], [10.241, 8.535, 20.804], [9.031, 10.294, 22.508], [4.887, 5.135, 20.807], [4.942, 1.49, 20.954], [6.635, 8.543, 24.525], [2.599, 1.437, 20.122], [10.226, 10.087, 18.65], [1.382, 1.547, 24.523], [7.636, 1.465, 20.451], [0.769, 8.265, 18.769], [6.087, 8.387, 17.12], [3.828, 5.042, 24.467], [9.075, 1.538, 24.468], [6.736, 7.72, 14.525], [9.788, 7.03, 18.679], [2.676, 1.303, 16.804], [0.985, 1.701, 18.539], [5.201, 2.087, 16.987], [8.912, 8.978, 13.523], [7.451, 3.321, 15.618], [7.69, 10.112, 18.701], [0.768, 9.589, 14.468], [3.135, 5.916, 16.59], [8.159, 2.78, 18.352], [1.226, 2.459, 15.137], [6.365, 5.358, 16.951], [2.264, 10.222, 12.148], [5.243, 7.47, 12.686], [7.305, 6.919, 18.859], [2.492, 8.707, 19.882], [4.91, 10.081, 15.74]]}, "structure_after_r2SCAN": {"cell_angstrom": [10.5, 10.5, 30.0], "elements": "Si O O Si Si Si Si O O Si Si O Si O O O O O O Si O O Si O O O O Si O Si O Si O O O O O O Si O O O Si O Si O Si Si O Si O Si Si O O Si O O O O O O O Si O Si O O O O O O O O O Hf Hf Hf O O O Hf O Hf O Hf O Hf Hf Hf O O O Hf O O Hf Hf O O Hf Hf O O O Hf O O Hf O O Hf O O O O O Hf Hf O O Hf O O Hf O O Hf Hf O O O O O O O O O O O Hf O O O O O O La O La Ba O O Ba O La O Ba La O O Ba", "tags": "000110000011010101110110011001011111011101001111100011011110010010101010121212222212222122112112112121211122111211212122112212222111211211211122111111111111111111", "positions_angstrom": [[0.76, 0.581, 6.169], [4.452, 4.374, 8.334], [8.65, 3.185, 7.058], [4.471, 2.613, 16.626], [8.845, 5.681, 10.074], [4.683, 7.5, 6.868], [5.706, 1.906, 6.261], [0.191, 9.733, 6.875], [2.17, 0.05, 5.516], [8.631, 1.666, 6.468], [2.132, 8.196, 14.807], [3.807, 7.658, 10.904], [9.533, 9.768, 8.018], [1.534, 2.167, 12.564], [4.379, 6.017, 6.255], [8.519, 0.729, 13.448], [1.183, 1.844, 7.094], [9.579, 2.494, 11.735], [8.245, 5.048, 11.432], [6.807, 4.283, 11.774], [5.341, 3.475, 5.996], [7.36, 0.961, 11.088], [11.012, 5.453, 14.771], [3.704, 10.429, 7.771], [3.813, 7.754, 8.224], [5.51, 10.139, 9.766], [9.947, 6.888, 10.139], [9.352, 4.511, 7.661], [2.787, 3.875, 6.358], [0.422, 3.28, 12.209], [4.206, 8.718, 5.878], [1.837, 5.002, 19.498], [10.069, 9.688, 9.533], [5.86, 5.237, 12.598], [1.537, 4.642, 15.707], [7.18, 8.861, 11.579], [7.197, 1.58, 5.718], [7.263, 2.999, 12.714], [2.157, 4.478, 10.052], [2.147, 8.182, 16.478], [8.646, 0.603, 7.711], [0.956, 4.342, 11.112], [1.56, 3.396, 7.305], [2.054, 3.38, 8.85], [2.978, 7.396, 9.57], [10.924, 1.375, 16.109], [0.198, 8.346, 10.257], [4.646, 3.484, 9.742], [1.683, 8.396, 9.593], [7.62, 7.162, 8.017], [9.89, 1.242, 5.475], [4.726, 0.668, 8.801], [6.313, 10.196, 11.249], [3.7, 7.896, 14.364], [8.622, 8.436, 8.014], [8.216, 1.733, 12.233], [7.483, 6.507, 9.511], [4.165, 1.88, 9.769], [3.572, 4.148, 10.771], [9.582, 4.357, 9.257], [0.354, 4.46, 7.026], [0.295, 8.719, 11.795], [4.675, 0.869, 5.541], [4.265, 4.461, 6.71], [5.198, 10.244, 12.43], [3.661, 10.243, 6.146], [2.247, 5.949, 9.421], [8.454, 5.859, 7.432], [10.711, 4.215, 13.584], [5.608, 1.663, 7.878], [6.126, 3.712, 10.38], [6.298, 7.531, 7.13], [8.033, 0.862, 16.319], [7.445, 1.538, 24.162], [8.438, 8.567, 20.314], [6.006, 1.537, 22.636], [9.69, 10.379, 16.608], [11.262, 5.032, 22.632], [7.119, 10.286, 22.349], [9.889, 5.031, 24.1], [4.593, 6.792, 22.157], [11.257, 1.536, 22.633], [10.972, 1.496, 20.373], [6.004, 8.538, 22.642], [4.591, 10.29, 22.154], [8.592, 10.285, 23.734], [9.851, 3.277, 22.149], [6.957, 8.587, 18.786], [8.595, 6.784, 23.734], [8.595, 3.282, 23.732], [4.157, 3.505, 15.321], [8.604, 4.935, 19.93], [4.633, 8.542, 24.114], [4.26, 6.758, 20.068], [11.153, 5.399, 20.543], [9.845, 6.787, 22.15], [4.54, 10.333, 20.075], [9.715, 10.233, 20.051], [2.193, 8.537, 24.161], [3.206, 4.677, 20.322], [3.342, 6.787, 23.739], [8.007, 7.057, 16.007], [7.128, 3.285, 22.341], [1.042, 3.79, 18.776], [5.847, 10.363, 18.53], [4.7, 3.151, 19.982], [1.878, 3.284, 22.341], [7.45, 5.033, 24.162], [9.609, 3.105, 19.892], [1.214, 6.858, 14.297], [5.471, 6.738, 18.527], [3.344, 3.284, 23.735], [3.967, 3.415, 17.979], [2.551, 6.324, 18.762], [1.871, 6.786, 22.348], [5.675, 8.47, 20.487], [1.869, 10.288, 22.348], [9.562, 6.851, 19.987], [3.34, 10.288, 23.738], [9.885, 8.536, 24.104], [9.525, 5.749, 15.322], [7.343, 1.476, 18.232], [4.635, 1.537, 24.11], [4.6, 3.283, 22.153], [6.95, 5.216, 18.684], [7.12, 6.787, 22.35], [2.198, 5.034, 24.161], [11.256, 8.537, 22.634], [6.011, 5.034, 22.637], [9.381, 8.686, 15.65], [6.448, 3.259, 18.907], [11.049, 8.532, 20.442], [9.841, 10.287, 22.147], [5.695, 5.133, 20.46], [5.749, 1.481, 20.594], [7.445, 8.536, 24.164], [3.401, 1.436, 19.765], [11.024, 10.07, 18.272], [2.192, 1.54, 24.163], [8.442, 1.449, 20.113], [1.577, 8.244, 18.421], [6.715, 8.408, 16.782], [4.638, 5.035, 24.106], [9.885, 1.531, 24.107], [7.298, 7.553, 14.234], [10.614, 6.998, 18.336], [3.471, 1.309, 16.454], [1.773, 1.682, 18.181], [5.987, 2.095, 16.674], [9.075, 8.928, 13.264], [8.233, 3.307, 15.361], [8.49, 10.083, 18.354], [1.557, 9.552, 14.187], [3.998, 5.902, 16.27], [8.957, 2.782, 18.024], [2.008, 2.522, 14.795], [6.982, 5.322, 16.637], [2.551, 10.186, 11.881], [5.414, 7.447, 12.605], [8.116, 6.916, 18.406], [3.305, 8.703, 19.52], [5.674, 10.214, 15.364]]}, "run_times": ["melt and quench of 2 cells with the learned potential PET-MAD, 64 runs (162 atoms): 1,986 to 5,332 s each on 4 vCPUs (AMD EPYC, Intel Xeon).", "r²SCAN relaxation, 128 runs (162 atoms): 138 to 1,000 s each on 16 vCPUs (AMD EPYC, Intel Xeon).", "HSE06 single point, 4 runs (162 atoms): 457 to 751 s each on 16 vCPUs (AMD EPYC)."]}